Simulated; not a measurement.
{"step": "Ir(CH2CHCHCH)(Cp)* → Ir(Cp)* + CH2CHCHCH*", "abbreviations": {"Cp": "cyclopentadienyl, C5H5"}, "face": "Ir(100)", "about": "Part of a network of reactions for the thermal atomic layer deposition of Ir on itself. The slab was cut from the crystal at rev-vdW-DF2's lattice (a = 3.859 Å), and is 7.7 Å thick, with its lowest 60% of atoms held. In rev-vdW-DF2 its surface energy is 22% above that of the lowest face that was tried, (111). In rev-vdW-DF2's tests of this slab with Cl, CO and an adatom, a finer k-mesh than the energies' moved an energy of adsorption by up to 0.009 eV (0.5%), a wider cell (where the site was the same) by 0.02 eV (0.9%), and more held layers by 0.06 eV (3.3%), where the percentages are of those energies' mean size. This face is as it was cut. A real clean Ir(100) takes on a denser, nearly hexagonal top layer, which many adsorbates undo, and which wasn't calculated.", "method": "Plane-wave PAW DFT in our DFT code. rev-vdW-DF2 made the structures and vibrations, from starts that learned potentials proposed, and r²SCAN+rVV10, optB88-vdW and RPBE are single points on those structures. optB88-vdW is close kin to rev-vdW-DF2, so their agreement shows little, and RPBE has no dispersion, so it binds large fragments too weakly. A star marks what is adsorbed. Each fragment is alone in its cell on a clean face, where a film that grows is crowded and rough. Energies are electronic, with no zero-point energy unless they say so. The slab is Ir125, with its lowest 75 atoms held, in a cell of 1.86 nm² by 25 Å, with a dipole correction. Its k-mesh is 2×2 shifted for structures and 3×3 shifted for energies, which are extrapolated from a Gaussian smearing of 0.2 eV. Each energy had a search for lower electronic states. rev-vdW-DF2's also tested for a magnet, and the other methods have spin only where it found one. Wavenumbers are with the slab held still, so by the reduced mass the stretch of a bond to one of its atoms is too low, by up to about half where that atom is much the lighter. Reactants and products are each at their lowest found, and apart, from runs that aren't among those timed here. Atoms count as bonded within 1.22 times the sum of their covalent radii plus 0.1 Å, and hollows of different stacking aren't told apart.", "search": "The learned potential PET-MAD began 32 scans, and refined the lowest, which it also tried at 24 other places. Another learned potential climbed from 32 copies of the lowest tops. DFT tried 1 of the lowest paths, and a lower one may exist. Moves between sites and conformers are taken to be faster than the step. One calculator jumped between all these structures, which is the likely cause of any warning on its trajectory's energy.", "known_errors": ["Against 15 barriers of small molecules on Ru, Rh, Ir and NiAl, derived from measurements (three are those of functionals that match molecular beams, one of them RPBE), the mean absolute error was 0.41 eV (46% of the mean size) in rev-vdW-DF2, 0.50 (55%) in r²SCAN+rVV10, 0.35 (39%) in optB88-vdW and 0.16 (18%) in RPBE. On average rev-vdW-DF2 put the 7 from the gas 0.56 eV (77%) too low, the 5 splittings on the surface 0.29 eV (31%) too low and the 3 recombinations 0.28 eV (22%) too high. In rev-vdW-DF2, 29 differences between them of over 0.2 eV (0.87 on average) were 58% off, and 86% had the right sign. So rev-vdW-DF2 missed our pass mark (0.2 eV and 25%, with differences under 50% off and 85% right in sign). RPBE met it. Trends between faces are barely tested. No measured case had a halogen, a precursor or a large ligand, or was on Mo or a silicide.", "In all 26 whole reactions that were checked against tabulated enthalpies (of metal halides, carbonyls and RuO₄), all four methods put the way from the gaseous precursor to the film too far uphill, by a mean 1.6 to 1.9 eV a molecule (47% to 57% of the mean size). Their spread doesn't show this error, and how it's shared among the steps is unknown.", "A random 162 steps were searched again on PET-MAD alone, about three times as hard and from another seed. In rev-vdW-DF2 its top was over 0.1 eV lower (about 14% of a typical barrier) in 24, and that much higher in 11. Only 10 of the lower ones were converged saddles that lead to the products, and those were at most 0.5 eV lower.", "As a test of the program alone, VASP made r²SCAN+rVV10 single points on the same structures for 1099 steps of smaller fragments without spin. Its barriers differed from our DFT code's by a mean 0.004 eV (0.6% of their mean size), and by at most 0.03."], "outcome": "The top is a saddle that was converged on DFT's forces, with a negative curvature along its mode. DFT relaxations from its two sides gave the structures before and after it. Those could stop at 0.05 eV/Å, so either may be a shelf and no true minimum.", "top_above_the_reactants_eV": {"rev-vdW-DF2": 0.54, "r²SCAN+rVV10": 0.55, "optB88-vdW": 0.34, "RPBE": -0.16, "range": "0.71 eV, 179% of their mean size (0.21 eV without RPBE)"}, "reaction_energy_eV": {"rev-vdW-DF2": -0.68, "r²SCAN+rVV10": -0.71, "optB88-vdW": -0.84, "RPBE": -1.49, "range": "0.81 eV, 87% of their mean size (0.16 eV without RPBE)", "signs": "agree"}, "rates": {"about": "By transition-state theory, at kT/h over the highest in free energy of the top and the two sides, with no tunnelling, diffusion or count of equivalent paths. Where two fragments meet, a constant is per site, and is to be multiplied by both coverages. The adsorbate's atoms vibrate harmonically on a rigid slab, with imaginary modes and those under 50 cm⁻¹ raised to that, which understates the entropy of what is loosely bound.", "°C": [200, 300, 400], "forward": {"rev-vdW-DF2_zero_point_change_to_the_top_eV": 0.1, "rev-vdW-DF2_prefactor_over_the_top_at_300_°C_per_s": "4.0e+14", "log10_rate_constant_per_s": {"rev-vdW-DF2": [7.8, 9.0, 9.9], "r²SCAN+rVV10": [7.6, 8.9, 9.8], "optB88-vdW": [9.8, 10.7, 11.4], "RPBE": [13.0, 13.1, 13.1], "range": [5.4, 4.2, 3.3], "range_without_RPBE": [2.2, 1.8, 1.6]}}, "backward": {"rev-vdW-DF2_zero_point_change_to_the_top_eV": -0.02, "rev-vdW-DF2_prefactor_over_the_top_at_300_°C_per_s": "6.0e+12", "log10_rate_constant_per_s": {"rev-vdW-DF2": [0.0, 2.3, 3.9], "r²SCAN+rVV10": [-0.5, 1.8, 3.5], "optB88-vdW": [0.4, 2.6, 4.1], "RPBE": [-3.4, -0.8, 1.0], "range": [3.8, 3.4, 3.1], "range_without_RPBE": [0.9, 0.8, 0.6]}}}, "in_rev-vdW-DF2": {"apart": {"Ir(CH2CHCHCH)(Cp)*": "Ir to 4 Ir; C to 1 Ir (×8)", "Ir(Cp)*": "Ir to 4 Ir", "CH2CHCHCH*": "C to 2 Ir; C to 1 Ir (×3)"}, "along_the_path": {"before": {"eV_against_the_top_on_the_structures_mesh": -0.37, "parting_Ir1–C12_Å": 2.13, "bonded": "Ir to 4 Ir; C to 1 Ir (×4)"}, "top": {"eV_against_the_top_on_the_structures_mesh": 0.0, "parting_Ir1–C12_Å": 2.84, "bonded": "Ir to 4 Ir; C to 1 Ir (×4)"}, "after": {"eV_against_the_top_on_the_structures_mesh": -0.95, "parting_Ir1–C12_Å": 3.28, "bonded": "Ir to 4 Ir; C to 2 Ir; C to 1 Ir (×3)"}}, "at_the_top": {"bonds_to_the_slab_Å": {"Ir1–Ir(s)": [2.63, 2.65, 2.68, 2.7], "C12–Ir(s)": [1.94], "C14–Ir(s)": [2.21], "C16–Ir(s)": [2.27], "C18–Ir(s)": [2.12]}, "own_bonds_Å": {"Ir1–C2": 2.22, "Ir1–C4": 2.21, "C2–C4": 1.43, "Ir1–C6": 2.22, "C4–C6": 1.44, "Ir1–C8": 2.24, "C6–C8": 1.44, "Ir1–C10": 2.24, "C2–C10": 1.44, "C8–C10": 1.43, "C12–C14": 1.44, "C14–C16": 1.45, "C16–C18": 1.47}, "bader_charge_e": 0.1, "bader_charges_e": {"Ir1": 0.24, "C2": -0.08, "C4": -0.07, "C6": -0.07, "C8": -0.07, "C10": -0.09, "C12": -0.15, "C14": -0.11, "C16": -0.07, "C18": -0.11}, "work_function_eV": {"clean": 5.81, "with_it": 4.62}, "d_band_centre_of_the_bonded_atoms_when_clean_eV": -2.03, "largest_move_of_a_slab_atom_Å": 0.17, "wavenumbers_cm-1": "57i 53 61 76 84 101 118 143 160 289 308 325 336 340 384 518 543 553 571 619 709 748 798 802 808 821 837 838 861 881 897 914 982 989 998 1037 1039 1044 1073 1093 1175 1226 1241 1326 1331 1345 1366 1391 1397 1404 2978 2984 2999 3034 3052 3137 3139 3149 3150 3159", "structure_Å": "Ir1 0.00 0.00 1.89; C2 -0.91 0.32 3.88; H3 -1.98 0.27 4.07; C4 -0.19 1.50 3.50; H5 -0.61 2.48 3.32; C6 1.20 1.14 3.37; H7 2.00 1.81 3.08; C8 1.33 -0.25 3.68; H9 2.26 -0.82 3.64; C10 0.03 -0.76 4.00; H11 -0.20 -1.78 4.29; C12 -1.86 -2.15 1.92; H13 -2.55 -1.61 2.58; C14 -1.65 -3.55 2.22; H15 -2.46 -4.01 2.80; C16 -0.45 -4.35 2.15; H17 -0.60 -5.37 2.52; C18 0.95 -3.91 2.12; H19 1.63 -4.59 2.65; H20 1.11 -2.86 2.39; Ir(s) -1.45 -1.46 0.15; Ir(s) -1.43 1.26 0.05; Ir(s) 1.31 -1.42 0.03; Ir(s) 1.32 1.29 0.01; Ir(s) -1.48 -4.28 0.14; Ir(s) 1.31 -4.18 0.05"}}, "notes": ["Whatever has over nine atoms other than H is in a wider cell than the rest. Each energy is taken against its own cell's clean slab.", "In RPBE the top lies below the reactants or the products, so the barrier is only the rise to the higher of those."], "doubts": ["Some of these results are doubtful; see the notes after them."], "notes_on_the_results": {"doubts": ["Ir(CH2CHCHCH)(Cp)* has a ring that lies on the slab, and holds its Ir by only one carbon, so it's well on the way to splitting."]}, "run_times": ["a search for a fragment's poses with the learned potential PET-MAD (145 atoms): 1,558 s on 16 vCPUs (AMD EPYC).", "a search for a step's saddles with the learned potential PET-MAD (145 atoms): 2,512 s on 16 vCPUs (Intel Xeon).", "rev-vdW-DF2 search for a saddle and its ends in our DFT code, with the learned potential PET-MAD choosing the steps (145 atoms): 1,784 s on 16 vCPUs (AMD EPYC).", "rev-vdW-DF2 relaxation of a slab in our DFT code (125 atoms): 186 s on 16 vCPUs (Intel Xeon).", "a run of our DFT code that needed more memory, 2 runs (125 to 145 atoms): 450 to 540 s each on 16 vCPUs (Intel Xeon).", "rev-vdW-DF2 single point on a slab in our DFT code, with a search for lower electronic states, 2 runs (125 to 145 atoms): 394 to 863 s each on 32 vCPUs (AMD EPYC, Intel Xeon).", "r²SCAN+rVV10 single point on a slab in our DFT code, with a search for lower electronic states, 2 runs (125 to 145 atoms): 405 to 425 s each on 16 vCPUs (AMD EPYC).", "optB88-vdW single point on a slab in our DFT code, with a search for lower electronic states, 2 runs (125 to 145 atoms): 155 to 398 s each on 16 vCPUs (AMD EPYC, Intel Xeon).", "RPBE single point on a slab in our DFT code, with a search for lower electronic states, 2 runs (125 to 145 atoms): 231 to 398 s each on 16 vCPUs (Intel Xeon).", "rev-vdW-DF2 single point on a slab in our DFT code, with a search for lower electronic states (125 atoms): 291 s on 16 vCPUs (Intel Xeon).", "searches for saddles and their ends with a learned potential, and not DFT (145 atoms): 35 s on one shared H100.", "rev-vdW-DF2 force constants of an adsorbate by finite differences in our DFT code, 4 runs (145 atoms): 1,137 to 3,793 s each on 16 vCPUs (AMD EPYC, Intel Xeon)."]}